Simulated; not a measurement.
{"formula": "Mn2Fe3Zn", "space_group": "P4/mmm", "property": "magnetocrystalline anisotropy and orbital moments", "method": {"name": "r²SCAN with spin–orbit coupling, in the projected form, by second variation, summed by tetrahedra", "program": "dft", "known_error": "On 20 ferromagnetic metals in our tests, given their measured structures and orders, it had the measured easy direction for 16 and the anisotropy constant within a factor of two for 10, but another order can reverse its sign. r²SCAN has no unique form for spins that can tilt. On 60 random magnets with small cells, in the DFT code but with smearing, older PAW data and coarser k-meshes, the spin–orbit part in its multicollinear form, which we trust less, differed from the projected form's by a median of 21%, and had the other sign for 6. In the projected form, second variation came within 10% of self-consistent runs for 56 of the 58 of those that had both."}, "notes": ["The anisotropy is for 0 K, and includes the dipolar energy. We haven't tested the orbital moments against measurements.", "The remaining notes are on the crystal's structure and ground state.", "r²SCAN puts the magnetic metals Cr, Fe and Co too low in energy beside many of their compounds, so one that has been made can seem unstable, most of all where that element is among its competing phases.", "r²SCAN can give a metal moments that are too large, or that the real one lacks, and can choose the wrong order.", "r²SCAN's large moments on Mn made several metals' volumes over 5% too large in our tests."], "caution": "The crystal's structure or ground state is in some doubt; see the notes after the results.", "structure": {"cell": {"a": 2.583, "c": 11.561}, "sites": [["Mn", "2g", 0, 0, 0.1667], ["Fe", "1c", 0.5, 0.5, 0], ["Fe", "2h", 0.5, 0.5, 0.3338], ["Zn", "1b", 0, 0, 0.5]], "relaxed_in": "r²SCAN", "starting_structure": "a calculated one from the Alexandria database"}, "values": {"anisotropy_constant_MJ_per_m3": -1.52, "anisotropy_energy_meV_per_magnetic_atom": -0.15, "easy_plane_at_right_angles_to": "c", "direction_is_clear_of_the_k_point_error": true, "field_that_turns_it_out_of_the_plane_T": 9.4, "spin_magnetisation_T": 0.41, "orbital_moments_μB": {"spins along c": {"Mn": 0.003, "Fe1": 0.048, "Fe2": 0.052, "Zn": -0.002}, "spins along a": {"Mn": 0.008, "Fe1": 0.048, "Fe2": 0.056, "Zn": -0.003}}}, "ground_state": {"method": "r²SCAN", "program": "dft", "energy_above_hull_meV_per_atom": 132, "magnetic_order": "ferrimagnetic"}, "notes_on_the_results": {"notes": ["In the calculated order, spins are parallel out to 2.58 Å, and opposed in half of the Fe1–Mn pairs at 2.65 Å and in half of the Fe2–Mn pairs at 2.66 Å. An element's sites are numbered as they come in the structure. The real crystal's pattern can be another.", "Spin–orbit coupling is added to the collinear state by second variation. In r²SCAN the spin moments within atomic spheres are Mn 3.57 and −3.51; Fe1 −2.79; Fe2 2.88 and 2.71; Zn −0.08 μB. The magnetic atoms are taken to be those of Mn, Fe1 and Fe2.", "The spins lie in the plane at right angles to c. Along c they cost 0.146 meV per magnetic atom more, so K = −1.52 MJ/m³, to within about 0.03 from the k-points and how they are summed.", "In meV per magnetic atom, the energy along a less that along c is made of +0.046 from spin–orbit coupling in second variation with smearing, +0.002 from removing the smearing and −0.195 from the dipolar fields between the atoms (without a sample's shape). Half the change in each element's spin–orbit energy is Mn −0.008, Fe +0.052, Zn +0.001. That splits what two elements cause together equally between them, and would add up to the first part if second order were exact.", "Orbital moments are means over a site's atoms, projected on orthogonalised (Löwdin) atomic orbitals, in second variation, and positive where parallel to the atom's spin.", "As a magnet it has no easy axis, and so no magnetic hardness.", "The dipolar part is summed over the spin density of the run without spin–orbit coupling. It leaves out each atom's field on itself, taking an atom to be all the points that lie nearest to it. With touching spheres as the atoms, it would be −0.194 meV per magnetic atom, in place of −0.195.", "In its projected form, r²SCAN sees the spin density only along the direction that is being tested, so a tilt of the spins away from that direction has no exchange field.", "The finest k-mesh has 5,184 points. The directions' energies are summed on it by tetrahedra, which have no smearing but converge more slowly with the k-mesh. The density, the spin and orbital moments and the elements' shares have a Gaussian smearing of 0.1 eV. The PAW data and the cutoff, of 561 eV, are the defaults of the DFT code.", "The remaining notes are on the crystal's structure and ground state.", "In its magnetic order, a distortion shifts atoms by up to 0.02 Å, which is averaged out in the structure that is given."]}, "run_times": {"this_property": ["r²SCAN single point (6 atoms, 648 k-points, spin-polarised): 45 s on 4 vCPUs (Intel Xeon).", "NumPy and SciPy, dipolar sum over the spin density: 5 s on 4 vCPUs (Intel Xeon).", "r²SCAN single point with force-theorem magnetic anisotropy, continued from the converged state (6 atoms, 648 k-points, 5,184-point k-mesh for the non-self-consistent bands, spin-polarised): 6.9 min on 4 vCPUs (Intel Xeon).", "Together these used 31 vCPU-minutes."]}}